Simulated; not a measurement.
{"formula": "C20H16Cl2O4S2", "space_group": "P-1", "property": "electric field gradients and quadrupole couplings", "method": {"name": "r²SCAN+rVV10", "program": "dft", "known_error": "In our tests on 74 crystals, 83 quadrupole couplings of various elements lay typically 10% from the measured ones, and within 25% four times in five, though small ones can be far off."}, "notes": ["The gradients are for atoms at rest. Vzz is the tensor's principal value of largest size. A coupling is the size of eQVzz/h, for the isotope's tabulated quadrupole moment Q (Stone, IAEA, INDC(NDS)-0833, 2021). A site's number counts its element's sites in the structure's order.", "Our tests had no ²H. Where water or a CH₃, NH₃ or NH₄ group turns, a measured coupling is an average, and can be far smaller.", "The remaining notes are on the crystal's structure and ground state.", "In a crystal of molecules, the gap in r²SCAN+rVV10 was typically 35 to 45% narrower than by G₀W₀ in our tests."], "caution": "Some of these results are doubtful; see the notes after them.", "structure": {"cell": {"a": 5.369, "b": 6.845, "c": 12.409, "alpha": 97.71, "beta": 92.68, "gamma": 92.99}, "sites": [["C", "2i", 0.0445, 0.0902, 0.41], ["C", "2i", 0.0401, 0.3014, 0.8091], ["C", "2i", 0.1095, 0.3107, 0.157], ["C", "2i", 0.1097, 0.6368, 0.8925], ["C", "2i", 0.126, 0.8267, 0.5189], ["C", "2i", 0.1672, 0.9227, 0.4279], ["C", "2i", 0.1784, 0.6467, 0.2422], ["C", "2i", 0.1861, 0.4443, 0.8768], ["C", "2i", 0.2541, 0.4543, 0.2259], ["C", "2i", 0.2549, 0.6491, 0.5451], ["H", "2i", 0.0825, 0.1586, 0.3382], ["H", "2i", 0.0989, 0.1513, 0.7958], ["H", "2i", 0.1673, 0.1607, 0.143], ["H", "2i", 0.175, 0.5935, 0.615], ["H", "2i", 0.2416, 0.5295, 0.4772], ["H", "2i", 0.3567, 0.4067, 0.9171], ["H", "2i", 0.4248, 0.4164, 0.2661], ["H", "2i", 0.4536, 0.686, 0.564], ["O", "2i", 0.4242, 0.9893, 0.2618], ["O", "2i", 0.4269, 0.262, 0.6267], ["S", "2i", 0.3689, 0.8317, 0.3256], ["Cl", "2i", 0.2937, 0.8163, 0.976]], "relaxed_in": "r²SCAN+rVV10", "starting_structure": "a measured one from the Crystallography Open Database"}, "values": {"sites": {"C1": {"Vzz_1e21_V_per_m2": 2.9, "asymmetry": 0.12}, "C2": {"Vzz_1e21_V_per_m2": 3.18, "asymmetry": 0.13}, "C3": {"Vzz_1e21_V_per_m2": 2.61, "asymmetry": 0.25}, "C4": {"Vzz_1e21_V_per_m2": -3.71, "asymmetry": 0.45}, "C5": {"Vzz_1e21_V_per_m2": 3.0, "asymmetry": 0.16}, "C6": {"Vzz_1e21_V_per_m2": -2.18, "asymmetry": 0.19}, "C7": {"Vzz_1e21_V_per_m2": -1.98, "asymmetry": 0.18}, "C8": {"Vzz_1e21_V_per_m2": 2.51, "asymmetry": 0.25}, "C9": {"Vzz_1e21_V_per_m2": 3.23, "asymmetry": 0.19}, "C10": {"Vzz_1e21_V_per_m2": 1.04, "asymmetry": 0.37}, "H1": {"Vzz_1e21_V_per_m2": 2.84, "asymmetry": 0.07, "isotope": "2H", "quadrupole_coupling_size_MHz": 0.196, "highest_NQR_line_MHz": 0.15}, "H2": {"Vzz_1e21_V_per_m2": 2.83, "asymmetry": 0.07, "isotope": "2H", "quadrupole_coupling_size_MHz": 0.195, "highest_NQR_line_MHz": 0.15}, "H3": {"Vzz_1e21_V_per_m2": 2.82, "asymmetry": 0.05, "isotope": "2H", "quadrupole_coupling_size_MHz": 0.195, "highest_NQR_line_MHz": 0.149}, "H4": {"Vzz_1e21_V_per_m2": 2.8, "asymmetry": 0.03, "isotope": "2H", "quadrupole_coupling_size_MHz": 0.194, "highest_NQR_line_MHz": 0.147}, "H5": {"Vzz_1e21_V_per_m2": 2.83, "asymmetry": 0.03, "isotope": "2H", "quadrupole_coupling_size_MHz": 0.195, "highest_NQR_line_MHz": 0.148}, "H6": {"Vzz_1e21_V_per_m2": 2.85, "asymmetry": 0.07, "isotope": "2H", "quadrupole_coupling_size_MHz": 0.197, "highest_NQR_line_MHz": 0.151}, "H7": {"Vzz_1e21_V_per_m2": 2.84, "asymmetry": 0.04, "isotope": "2H", "quadrupole_coupling_size_MHz": 0.196, "highest_NQR_line_MHz": 0.149}, "H8": {"Vzz_1e21_V_per_m2": 2.82, "asymmetry": 0.04, "isotope": "2H", "quadrupole_coupling_size_MHz": 0.195, "highest_NQR_line_MHz": 0.148}, "O1": {"Vzz_1e21_V_per_m2": 12.0, "asymmetry": 0.17, "isotope": "17O", "quadrupole_coupling_size_MHz": 7.41, "highest_NQR_line_MHz": 2.21}, "O2": {"Vzz_1e21_V_per_m2": 11.9, "asymmetry": 0.11, "isotope": "17O", "quadrupole_coupling_size_MHz": 7.39, "highest_NQR_line_MHz": 2.21}, "S": {"Vzz_1e21_V_per_m2": 0.79, "asymmetry": 0.89, "isotope": "33S", "quadrupole_coupling_size_MHz": 1.33, "highest_NQR_line_MHz": 0.75}, "Cl": {"Vzz_1e21_V_per_m2": 34.8, "asymmetry": 0.12, "Vzz_axis": "towards a neighbouring C", "isotope": "35Cl", "quadrupole_coupling_size_MHz": 68.8, "highest_NQR_line_MHz": 34.5}}}, "ground_state": {"method": "r²SCAN+rVV10", "program": "dft", "energy_above_hull_meV_per_atom": 242, "magnetic_order": "none"}, "notes_on_the_results": {"notes": ["By Löwdin's projections, Cl's p orbital along the axis of Vzz holds 1.27 electrons, and the two across it 1.93 each on average. These counts move charge from anions to cations, so they compare only between sites with like neighbours, and to about 0.03 electron. In our tests such counts followed large changes of a gradient, but not always those of about 10%.", "Where the asymmetry is near 1, Vzz's sign and axis say little."]}, "run_times": {"this_property": ["r²SCAN+rVV10 single point with electric field gradients (44 atoms, 96 k-points): 20 s on 16 vCPUs (AMD EPYC).", "r²SCAN+rVV10 single point (44 atoms, 96 k-points): 36 s on 16 vCPUs (AMD EPYC).", "Together these used 15 vCPU-minutes."]}}